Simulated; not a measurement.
{"material": "ScCu₂Ga on 3C-SiC(110)", "family": "contacts to silicon carbide", "design": {"semiconductor": "3C-SiC", "face": "(110)", "contact": "ScCu2Ga"}, "name": "ScCu₂Ga on 3C-SiC(110)", "semiconductor": "3C-SiC", "semiconductor_face": "(110)", "contact": "ScCu2Ga", "contact_structure": "relaxed from COD 1524876", "contact_space_group": "Fm-3m", "spin": "none, so any magnetic order is left out", "terminating_element": null, "segregated_element": null, "method": "Periodic cells of alternating semiconductor and contact, each with two interfaces and its own orientation of the contact, which takes the strain. The learned potential PET-MAD chose each cell's endings and arrangement. Our DFT code then relaxed all but the semiconductor's middle in r²SCAN (PAW, 480 eV). A barrier joins r²SCAN's Fermi level to the bulk's HSE06 band edges through the electrostatic potential in that middle, with spin–orbit coupling in the valence edge. It and the interface energy are means of the cell's two interfaces. The interface energy is against the bulk semiconductor and the strained contact, whose strain energy is the learned potential's, at the chemical potentials given, which are in the middle of any range that is left free, and against the pure element for any added atoms. That with no reservoir has each cell at the potentials that favour it least, of those that the two crystals allow. A relaxation has settled once its forces are under 0.12 eV/Å and the next step promises under 0.03 eV, or once they are under 0.35 eV/Å and two steps have gained under 0.03 eV.", "check_against_measurements": {"summary": "This method failed its comparison with measurements on such contacts. Against 8 published barriers of cleanly laid or reacted contacts on bare 6H-SiC, it was 0.39 eV off (root mean square), and 0.18 eV too high on average. Seven more, on oxygen-covered 3C-SiC, were 0.71 eV too low. Over all 15, the difference between two contacts was 0.51 eV off, which is worse than the 0.41 eV of predicting none, and had the right sign in only 12 of 23 pairs that differ by 0.2 eV or more. Most compounds, and interface energies, are unchecked. The calculated gaps are 0.11 to 0.14 eV under the measured ones in Hara's thesis (Kyoto University). So these values are this method's, and aren't known to be a real contact's.", "properties": {}}, "notes": ["every interface is clean and at 0 K; the search lets the outer 3 to 4 Å of each crystal mix, which for a reactive metal can take up most or all of the contact, as that may be only 11 Å thick", "the search is short and can miss the lowest arrangement, and the barriers have no image lowering or band bending", "the k-mesh is shifted to leave out the zone's centre, so states at a band's very edge aren't sampled; a negative barrier means that the Fermi level lies in the band, and its size is rough", "VASP supplied the band edges' small steps from the k-mesh to the true extrema, and the spin–orbit shift"], "electron_barrier_eV": 0.78, "hole_barrier_eV": 1.44, "hse06_band_gap_eV": 2.22, "interface_energy_J_per_m2": 1.81, "interface_energy_with_no_reservoir_J_per_m2": 1.93, "values_are": "means over the cells", "cells_without_a_result": 0, "barrier_standard_error_eV": 0.29, "barrier_standard_error_is": "from these cells' scatter", "chemical_potentials_against_the_elements_eV": {"Si": -0.36, "C": -0.36, "Sc": -0.55, "Cu": -0.27, "Ga": -0.55}, "cells": [{"contact_face": "(110)", "contact_strains_percent": [0.4, 0.4], "area_angstrom2": 53.6, "formula": "C48Cu28Ga14Sc14Si48", "electron_barrier_eV": 1.07, "hole_barrier_eV": 1.15, "interface_energy_J_per_m2": 1.9, "k_mesh": [4, 4, 1], "largest_force_eV_per_angstrom": 0.112, "relaxation_settled": true, "thickest_mixed_layer_angstrom": 0.0, "contact_atoms": 56, "contact_atoms_over_3.6_angstrom_from_the_semiconductors": 40, "structure_from_the_learned_potential": {"lattice_angstrom": [[6.157, 4.354, 0.0], [-6.157, 4.354, 0.0], [-1.533, -2.158, 34.2]], "species": ["Sc", "Sc", "Ga", "Ga", "Cu", "Cu", "Cu", "Cu", "Cu", "Cu", "Cu", "Cu", "Ga", "Ga", "Sc", "Sc", "C", "C", "Si", "Si", "Si", "Si", "C", "C", "Si", "Si", "C", "C", "C", "C", "Si", "Si", "Si", "C", "Si", "C", "Si", "C", "Si", "C", "Si", "C", "Si", "C", "Si", "C", "Si", "C", "Si", "C", "Si", "C", "Si", "C", "Si", "C", "Si", "C", "Si", "C", "Si", "C", "Si", "C", "Si", "C", "Si", "C", "Si", "C", "Si", "C", "Si", "C", "Si", "C", "Si", "C", "Si", "C", "Si", "C", "Si", "C", "Si", "C", "Si", "C", "Si", "C", "Si", "C", "Si", "C", "Si", "C", "Si", "Si", "C", "C", "C", "C", "Si", "Si", "C", "C", "Si", "Si", "Si", "Si", "C", "C", "Sc", "Sc", "Ga", "Ga", "Cu", "Cu", "Cu", "Cu", "Cu", "Cu", "Cu", "Cu", "Ga", "Ga", "Sc", "Sc", "Sc", "Sc", "Cu", "Cu", "Cu", "Cu", "Ga", "Ga", "Sc", "Sc", "Cu", "Cu", "Cu", "Cu", "Ga", "Ga", "Sc", "Sc", "Cu", "Cu", "Cu", "Cu", "Ga", "Ga"], "cartesian_positions_angstrom": [[0.003, 5.959, -12.913], [0.003, 1.606, -12.913], [3.081, 5.977, -12.803], [-3.076, 5.977, -12.803], [4.61, 3.777, -12.605], [-1.547, 3.777, -12.605], [1.553, 3.777, -12.602], [-4.604, 3.777, -12.602], [-1.518, 1.62, -10.792], [-1.518, 5.974, -10.792], [1.522, 5.978, -10.791], [1.522, 1.624, -10.791], [0.001, 3.975, -10.452], [0.001, 8.328, -10.452], [3.08, 3.859, -10.387], [-3.077, 3.859, -10.387], [-0.0, 3.231, -8.476], [0.0, 7.585, -8.476], [-1.565, 2.199, -8.458], [1.564, 6.553, -8.456], [-1.564, 6.553, -8.458], [1.564, 2.2, -8.456], [-3.079, 3.262, -8.35], [3.078, 3.262, -8.35], [0.0, -0.008, -6.967], [0.0, 4.346, -6.967], [-1.535, 1.074, -6.935], [-4.622, 5.428, -6.935], [1.535, 5.428, -6.935], [-1.535, 5.428, -6.935], [-3.078, 4.356, -6.912], [3.079, 4.357, -6.912], [1.536, 6.533, -5.395], [0.0, 3.269, -5.4], [-1.536, 6.533, -5.395], [-3.079, 3.266, -5.367], [-1.536, 2.179, -5.395], [3.078, 3.266, -5.368], [1.537, 2.179, -5.395], [0.0, 7.622, -5.4], [-3.079, 4.354, -3.848], [1.539, 5.442, -3.848], [0.0, 0.0, -3.848], [-1.539, 5.442, -3.848], [0.0, 4.354, -3.848], [-1.539, 1.088, -3.848], [3.079, 4.354, -3.848], [1.539, 1.088, -3.848], [-1.539, 6.531, -2.309], [-3.079, 3.265, -2.309], [1.539, 2.177, -2.309], [0.0, 7.619, -2.309], [1.539, 6.531, -2.309], [0.0, 3.265, -2.309], [-1.539, 2.177, -2.309], [3.079, 3.265, -2.309], [-6.157, 4.354, -0.77], [-1.539, 5.442, -0.77], [3.079, 4.354, -0.77], [1.539, 1.088, -0.77], [-3.079, 4.354, -0.77], [1.539, 5.442, -0.77], [0.0, 4.354, -0.77], [-1.539, 1.088, -0.77], [1.539, 2.177, 0.77], [0.0, 7.619, 0.77], [-1.539, 2.177, 0.77], [3.079, 3.265, 0.77], [-1.539, 6.531, 0.77], [-3.079, 3.265, 0.77], [1.539, 6.531, 0.77], [0.0, 3.265, 0.77], [3.079, 4.354, 2.309], [1.539, 1.088, 2.309], [0.0, 4.354, 2.309], [-1.539, 1.088, 2.309], [-6.157, 4.354, 2.309], [-1.539, 5.442, 2.309], [-3.079, 4.354, 2.309], [1.539, 5.442, 2.309], [-1.539, 2.177, 3.848], [3.079, 3.265, 3.848], [1.539, 6.531, 3.848], [0.0, 3.265, 3.848], [1.539, 2.177, 3.848], [0.0, 7.619, 3.848], [-1.539, 6.531, 3.848], [-3.079, 3.265, 3.848], [-0.002, 4.356, 5.395], [-1.539, 1.091, 5.399], [-3.076, 4.356, 5.395], [1.539, 5.442, 5.367], [3.081, 4.356, 5.395], [-4.618, 5.443, 5.368], [-0.002, 0.002, 5.395], [-1.539, 5.445, 5.399], [1.539, 2.18, 6.912], [1.54, 6.534, 6.912], [3.083, 3.25, 6.934], [-3.074, 3.25, 6.934], [-0.004, 7.604, 6.934], [-0.005, 3.25, 6.934], [-1.539, 2.168, 6.968], [-1.539, 6.522, 6.968], [1.54, 1.081, 8.348], [1.54, 5.434, 8.348], [0.025, 0.019, 8.456], [0.025, 4.373, 8.456], [-3.102, 4.372, 8.457], [3.055, 4.372, 8.457], [4.619, 5.406, 8.477], [-1.538, 5.406, 8.477], [1.549, 1.696, 10.382], [1.549, 6.049, 10.382], [-1.531, 6.156, 10.452], [-1.531, 1.803, 10.452], [-0.014, 3.808, 10.791], [-0.014, 8.162, 10.791], [3.105, 3.806, 10.793], [-3.052, 3.806, 10.793], [0.022, 5.968, 12.598], [0.022, 1.614, 12.598], [-3.081, 5.969, 12.601], [3.076, 5.969, 12.601], [1.547, 3.818, 12.804], [-4.61, 3.818, 12.804], [4.627, 3.797, 12.914], [-1.53, 3.797, 12.914], [1.547, 6.002, 14.861], [1.547, 1.648, 14.861], [0.053, 8.182, 15.01], [0.053, 3.828, 15.01], [-3.116, 3.828, 15.01], [3.041, 3.828, 15.01], [-1.531, 1.641, 14.931], [-1.531, 5.994, 14.931], [4.626, 3.814, 17.1], [-1.531, 3.814, 17.1], [3.049, 5.992, 17.099], [-3.108, 5.992, 17.099], [0.047, 1.638, 17.1], [0.047, 5.992, 17.1], [-4.609, 3.819, 17.102], [1.548, 3.819, 17.102], [1.548, 6.004, 19.335], [1.548, 1.65, 19.335], [0.053, 8.183, 19.194], [0.053, 3.829, 19.194], [-3.114, 3.83, 19.195], [3.043, 3.83, 19.194], [-1.53, 1.643, 19.271], [-1.53, 5.997, 19.271]]}, "structure_relaxed_in_r2scan": {"lattice_angstrom": [[6.157, 4.354, 0.0], [-6.157, 4.354, 0.0], [-1.533, -2.142, 34.17]], "species": ["Sc", "Sc", "Ga", "Ga", "Cu", "Cu", "Cu", "Cu", "Cu", "Cu", "Cu", "Cu", "Ga", "Ga", "Sc", "Sc", "C", "C", "Si", "Si", "Si", "Si", "C", "C", "Si", "Si", "C", "C", "C", "C", "Si", "Si", "Si", "C", "Si", "C", "Si", "C", "Si", "C", "Si", "C", "Si", "C", "Si", "C", "Si", "C", "Si", "C", "Si", "C", "Si", "C", "Si", "C", "Si", "C", "Si", "C", "Si", "C", "Si", "C", "Si", "C", "Si", "C", "Si", "C", "Si", "C", "Si", "C", "Si", "C", "Si", "C", "Si", "C", "Si", "C", "Si", "C", "Si", "C", "Si", "C", "Si", "C", "Si", "C", "Si", "C", "Si", "C", "Si", "Si", "C", "C", "C", "C", "Si", "Si", "C", "C", "Si", "Si", "Si", "Si", "C", "C", "Sc", "Sc", "Ga", "Ga", "Cu", "Cu", "Cu", "Cu", "Cu", "Cu", "Cu", "Cu", "Ga", "Ga", "Sc", "Sc", "Sc", "Sc", "Cu", "Cu", "Cu", "Cu", "Ga", "Ga", "Sc", "Sc", "Cu", "Cu", "Cu", "Cu", "Ga", "Ga", "Sc", "Sc", "Cu", "Cu", "Cu", "Cu", "Ga", "Ga"], "cartesian_positions_angstrom": [[0.002, 5.94, -12.856], [0.002, 1.586, -12.856], [3.081, 5.96, -12.799], [-3.076, 5.96, -12.799], [4.646, 3.759, -12.578], [-1.511, 3.759, -12.578], [1.515, 3.759, -12.578], [-4.642, 3.759, -12.578], [-1.568, 1.599, -10.773], [-1.568, 5.953, -10.773], [1.57, 5.952, -10.772], [1.57, 1.599, -10.772], [0.002, 3.996, -10.389], [0.002, 8.35, -10.389], [3.081, 3.797, -10.403], [-3.076, 3.797, -10.403], [0.0, 3.24, -8.466], [-0.0, 7.593, -8.466], [-1.552, 2.214, -8.441], [1.552, 6.568, -8.441], [-1.552, 6.567, -8.441], [1.552, 2.214, -8.441], [-3.078, 3.257, -8.36], [3.079, 3.257, -8.36], [0.0, 0.001, -6.949], [0.0, 4.355, -6.949], [-1.535, 1.076, -6.937], [-4.622, 5.43, -6.937], [1.535, 5.43, -6.937], [-1.535, 5.43, -6.937], [-3.078, 4.36, -6.91], [3.079, 4.36, -6.91], [1.538, 6.536, -5.389], [0.0, 3.266, -5.399], [-1.538, 6.535, -5.39], [-3.078, 3.267, -5.374], [-1.538, 2.182, -5.389], [3.079, 3.268, -5.374], [1.538, 2.182, -5.389], [-0.0, 7.62, -5.399], [-3.079, 4.354, -3.848], [1.539, 5.442, -3.848], [0.0, 0.0, -3.848], [-1.539, 5.442, -3.848], [0.0, 4.354, -3.848], [-1.539, 1.088, -3.848], [3.079, 4.354, -3.848], [1.539, 1.088, -3.848], [-1.539, 6.531, -2.309], [-3.079, 3.265, -2.309], [1.539, 2.177, -2.309], [0.0, 7.619, -2.309], [1.539, 6.531, -2.309], [0.0, 3.265, -2.309], [-1.539, 2.177, -2.309], [3.079, 3.265, -2.309], [-6.157, 4.354, -0.77], [-1.539, 5.442, -0.77], [3.079, 4.354, -0.77], [1.539, 1.088, -0.77], [-3.079, 4.354, -0.77], [1.539, 5.442, -0.77], [0.0, 4.354, -0.77], [-1.539, 1.088, -0.77], [1.539, 2.177, 0.77], [0.0, 7.619, 0.77], [-1.539, 2.177, 0.77], [3.079, 3.265, 0.77], [-1.539, 6.531, 0.77], [-3.079, 3.265, 0.77], [1.539, 6.531, 0.77], [0.0, 3.265, 0.77], [3.079, 4.354, 2.309], [1.539, 1.088, 2.309], [0.0, 4.354, 2.309], [-1.539, 1.088, 2.309], [-6.157, 4.354, 2.309], [-1.539, 5.442, 2.309], [-3.079, 4.354, 2.309], [1.539, 5.442, 2.309], [-1.539, 2.177, 3.848], [3.079, 3.265, 3.848], [1.539, 6.531, 3.848], [0.0, 3.265, 3.848], [1.539, 2.177, 3.848], [0.0, 7.619, 3.848], [-1.539, 6.531, 3.848], [-3.079, 3.265, 3.848], [-0.002, 4.359, 5.39], [-1.539, 1.09, 5.4], [-3.077, 4.359, 5.39], [1.539, 5.445, 5.375], [3.08, 4.36, 5.389], [-4.618, 5.445, 5.375], [-0.001, 0.005, 5.39], [-1.539, 5.445, 5.4], [1.541, 2.184, 6.911], [1.541, 6.538, 6.911], [3.085, 3.254, 6.938], [-3.072, 3.254, 6.938], [-0.004, 7.607, 6.938], [-0.004, 3.253, 6.938], [-1.538, 2.178, 6.95], [-1.538, 6.532, 6.95], [1.541, 1.083, 8.362], [1.541, 5.436, 8.362], [0.015, 0.038, 8.443], [0.015, 4.392, 8.443], [-3.09, 4.391, 8.443], [3.067, 4.391, 8.443], [4.62, 5.417, 8.468], [-1.538, 5.417, 8.469], [1.547, 1.626, 10.405], [1.547, 5.98, 10.405], [-1.532, 6.182, 10.388], [-1.532, 1.828, 10.388], [0.038, 3.782, 10.777], [0.038, 8.136, 10.777], [3.054, 3.782, 10.778], [-3.104, 3.782, 10.778], [-0.018, 5.954, 12.581], [-0.018, 1.6, 12.581], [-3.046, 5.954, 12.581], [3.112, 5.954, 12.581], [1.547, 3.803, 12.806], [-4.61, 3.803, 12.806], [4.626, 3.783, 12.861], [-1.532, 3.783, 12.861], [1.547, 5.992, 14.855], [1.547, 1.638, 14.855], [0.031, 8.167, 14.988], [0.031, 3.813, 14.988], [-3.094, 3.813, 14.988], [3.063, 3.813, 14.988], [-1.532, 1.629, 14.898], [-1.532, 5.983, 14.898], [4.626, 3.818, 17.09], [-1.531, 3.818, 17.09], [3.045, 5.996, 17.089], [-3.112, 5.996, 17.089], [0.05, 1.642, 17.089], [0.05, 5.996, 17.089], [-4.61, 3.821, 17.09], [1.547, 3.821, 17.09], [1.548, 5.999, 19.322], [1.548, 1.646, 19.322], [0.033, 8.174, 19.191], [0.033, 3.82, 19.191], [-3.095, 3.82, 19.192], [3.062, 3.82, 19.192], [-1.531, 1.637, 19.28], [-1.531, 5.991, 19.28]]}}, {"contact_face": "(100)", "contact_strains_percent": [0.4, -5.3], "area_angstrom2": 53.6, "formula": "C48Cu24Ga15Sc15Si48", "electron_barrier_eV": 0.49, "hole_barrier_eV": 1.73, "interface_energy_J_per_m2": 1.72, "k_mesh": [6, 4, 1], "largest_force_eV_per_angstrom": 0.077, "relaxation_settled": true, "thickest_mixed_layer_angstrom": 0.0, "contact_atoms": 54, "contact_atoms_over_3.6_angstrom_from_the_semiconductors": 42, "structure_from_the_learned_potential": {"lattice_angstrom": [[-6.157, 0.0, 0.0], [-3.079, -8.707, 0.0], [-1.534, -0.743, 33.676]], "species": ["Ga", "Ga", "Sc", "Sc", "Ga", "Sc", "Cu", "Cu", "Cu", "Cu", "Cu", "Cu", "Ga", "Sc", "Ga", "Ga", "Sc", "Sc", "C", "C", "C", "Si", "Si", "Si", "Si", "C", "Si", "Si", "Si", "C", "C", "C", "C", "Si", "Si", "C", "Si", "C", "Si", "C", "Si", "C", "Si", "C", "Si", "C", "Si", "C", "Si", "C", "Si", "C", "Si", "C", "Si", "C", "Si", "C", "Si", "C", "Si", "C", "Si", "C", "Si", "C", "Si", "C", "Si", "C", "Si", "C", "Si", "C", "Si", "C", "Si", "C", "Si", "C", "Si", "C", "Si", "C", "Si", "C", "Si", "C", "Si", "C", "Si", "C", "Si", "C", "Si", "C", "Si", "C", "Si", "C", "C", "C", "C", "Si", "Si", "Si", "C", "Si", "Si", "Si", "Si", "C", "C", "C", "Sc", "Sc", "Ga", "Ga", "Sc", "Ga", "Cu", "Cu", "Cu", "Cu", "Cu", "Cu", "Sc", "Ga", "Sc", "Sc", "Ga", "Ga", "Cu", "Cu", "Cu", "Cu", "Cu", "Cu", "Sc", "Sc", "Sc", "Ga", "Ga", "Ga", "Cu", "Cu", "Cu", "Cu", "Cu", "Cu"], "cartesian_positions_angstrom": [[-6.16, -0.134, -13.741], [-6.159, -5.943, -13.676], [-6.158, -3.01, -13.697], [-3.083, -5.912, -13.671], [-3.081, -2.998, -13.625], [-3.082, -0.138, -13.616], [-4.531, -7.458, -12.109], [-7.792, -7.458, -12.113], [-7.677, -4.443, -12.092], [-4.643, -4.444, -12.089], [-1.439, -1.497, -11.996], [-4.725, -1.496, -11.994], [-3.08, -5.863, -10.645], [-6.162, -5.988, -10.577], [-6.163, -3.062, -10.524], [-3.081, -0.166, -10.507], [-3.079, -3.082, -10.4], [-3.08, -8.696, -10.255], [-3.079, -1.184, -8.578], [-3.08, -5.375, -8.491], [-6.159, -5.487, -8.456], [-4.714, -2.148, -8.428], [-1.443, -2.144, -8.425], [-4.589, -6.471, -8.392], [-7.729, -6.472, -8.393], [-6.156, -1.033, -8.36], [-3.08, -0.035, -7.0], [-3.079, -4.312, -6.961], [-6.158, -4.378, -6.954], [-4.634, -3.272, -6.925], [-4.622, -7.64, -6.926], [-7.694, -7.64, -6.926], [-1.525, -3.271, -6.924], [-3.079, -8.698, -6.882], [-7.69, -6.526, -5.385], [-6.157, -1.09, -5.362], [-4.625, -6.526, -5.385], [-3.079, -1.092, -5.418], [-4.622, -2.178, -5.384], [-6.158, -5.439, -5.387], [-1.535, -2.177, -5.383], [-3.079, -5.438, -5.417], [-6.157, -4.354, -3.848], [-7.696, -7.619, -3.848], [-3.079, -4.354, -3.848], [-4.618, -7.619, -3.848], [-3.079, 0.0, -3.848], [-4.618, -3.265, -3.848], [0.0, 0.0, -3.848], [-1.539, -3.265, -3.848], [-4.618, -2.177, -2.309], [-6.157, -5.442, -2.309], [-1.539, -2.177, -2.309], [-3.079, -5.442, -2.309], [-4.618, -6.531, -2.309], [-3.079, -1.088, -2.309], [-7.696, -6.531, -2.309], [-6.157, -1.088, -2.309], [-3.079, 0.0, -0.77], [-4.618, -3.265, -0.77], [0.0, 0.0, -0.77], [-1.539, -3.265, -0.77], [-3.079, -4.354, -0.77], [-4.618, -7.619, -0.77], [-6.157, -4.354, -0.77], [-7.696, -7.619, -0.77], [-4.618, -6.531, 0.77], [-3.079, -1.088, 0.77], [-7.696, -6.531, 0.77], [-6.157, -1.088, 0.77], [-1.539, -2.177, 0.77], [-3.079, -5.442, 0.77], [-4.618, -2.177, 0.77], [-6.157, -5.442, 0.77], [-3.079, -4.354, 2.309], [-4.618, -7.619, 2.309], [-6.157, -4.354, 2.309], [-7.696, -7.619, 2.309], [0.0, 0.0, 2.309], [-1.539, -3.265, 2.309], [-3.079, 0.0, 2.309], [-4.618, -3.265, 2.309], [-1.539, -2.177, 3.848], [-3.079, -5.442, 3.848], [-4.618, -2.177, 3.848], [-6.157, -5.442, 3.848], [-7.696, -6.531, 3.848], [-6.157, -1.088, 3.848], [-4.618, -6.531, 3.848], [-3.079, -1.088, 3.848], [0.004, -0.0, 5.383], [-1.54, -3.261, 5.417], [-3.083, -0.0, 5.384], [-4.618, -3.263, 5.387], [-6.15, -4.35, 5.385], [-7.697, -7.621, 5.361], [-3.086, -4.35, 5.385], [-4.618, -7.622, 5.419], [-7.697, -6.522, 6.882], [-6.142, -1.095, 6.923], [-3.095, -1.094, 6.925], [-3.082, -5.464, 6.925], [-6.155, -5.464, 6.925], [-1.54, -2.134, 6.961], [-4.618, -2.201, 6.954], [-4.618, -6.565, 7.002], [-7.696, -7.565, 8.359], [-6.188, -4.296, 8.39], [-3.046, -4.297, 8.39], [-9.139, -8.678, 8.425], [-6.254, -8.679, 8.43], [-4.616, -3.317, 8.453], [-1.539, -3.198, 8.49], [-4.617, -7.716, 8.579], [-7.688, -6.532, 10.263], [-1.533, -0.919, 10.393], [-4.613, -6.707, 10.508], [-4.612, -0.894, 10.534], [-4.614, -3.815, 10.576], [-1.532, -3.708, 10.644], [-2.981, -8.044, 11.993], [-6.245, -8.043, 11.995], [-3.086, -2.282, 12.091], [-6.14, -2.279, 12.093], [-2.997, -5.298, 12.11], [-6.227, -5.296, 12.113], [-4.612, -6.69, 13.624], [-1.535, -0.838, 13.632], [-1.534, -3.757, 13.668], [-4.612, -0.846, 13.688], [-4.613, -3.783, 13.672], [-7.692, -6.681, 13.736], [-3.105, -8.115, 15.259], [-6.136, -5.226, 15.247], [-3.069, -2.316, 15.243], [-3.091, -5.224, 15.248], [-6.159, -2.314, 15.243], [-6.123, -8.113, 15.259], [-1.536, -0.878, 16.841], [-7.693, -6.665, 16.838], [-4.613, -3.765, 16.829], [-4.614, -6.672, 16.85], [-1.535, -3.767, 16.837], [-4.614, -0.859, 16.824], [-6.171, -8.13, 18.422], [-3.084, -5.215, 18.422], [-6.116, -2.309, 18.426], [-6.146, -5.214, 18.421], [-3.114, -2.308, 18.426], [-3.06, -8.128, 18.423]]}, "structure_relaxed_in_r2scan": {"lattice_angstrom": [[-6.157, 0.0, 0.0], [-3.079, -8.707, 0.0], [-1.54, -0.842, 33.679]], "species": ["Ga", "Ga", "Sc", "Sc", "Ga", "Sc", "Cu", "Cu", "Cu", "Cu", "Cu", "Cu", "Ga", "Sc", "Ga", "Ga", "Sc", "Sc", "C", "C", "C", "Si", "Si", "Si", "Si", "C", "Si", "Si", "Si", "C", "C", "C", "C", "Si", "Si", "C", "Si", "C", "Si", "C", "Si", "C", "Si", "C", "Si", "C", "Si", "C", "Si", "C", "Si", "C", "Si", "C", "Si", "C", "Si", "C", "Si", "C", "Si", "C", "Si", "C", "Si", "C", "Si", "C", "Si", "C", "Si", "C", "Si", "C", "Si", "C", "Si", "C", "Si", "C", "Si", "C", "Si", "C", "Si", "C", "Si", "C", "Si", "C", "Si", "C", "Si", "C", "Si", "C", "Si", "C", "Si", "C", "C", "C", "C", "Si", "Si", "Si", "C", "Si", "Si", "Si", "Si", "C", "C", "C", "Sc", "Sc", "Ga", "Ga", "Sc", "Ga", "Cu", "Cu", "Cu", "Cu", "Cu", "Cu", "Sc", "Ga", "Sc", "Sc", "Ga", "Ga", "Cu", "Cu", "Cu", "Cu", "Cu", "Cu", "Sc", "Sc", "Sc", "Ga", "Ga", "Ga", "Cu", "Cu", "Cu", "Cu", "Cu", "Cu"], "cartesian_positions_angstrom": [[-6.163, 0.051, -13.821], [-6.154, -5.748, -13.689], [-6.156, -2.795, -13.736], [-3.07, -5.743, -13.612], [-3.08, -2.816, -13.621], [-3.088, 0.056, -13.543], [-4.473, -7.304, -12.033], [-7.854, -7.314, -12.002], [-7.616, -4.253, -12.147], [-4.697, -4.261, -12.162], [-1.349, -1.252, -12.02], [-4.823, -1.245, -12.001], [-3.081, -5.565, -10.701], [-6.153, -5.803, -10.556], [-6.153, -2.887, -10.593], [-3.09, 0.019, -10.473], [-3.083, -2.789, -10.504], [-3.108, -8.538, -10.149], [-3.077, -1.158, -8.612], [-3.078, -5.5, -8.51], [-6.155, -5.512, -8.419], [-4.727, -2.128, -8.456], [-1.43, -2.131, -8.454], [-4.623, -6.533, -8.379], [-7.688, -6.526, -8.371], [-6.157, -1.006, -8.335], [-3.078, -0.055, -6.983], [-3.078, -4.347, -6.998], [-6.156, -4.379, -6.957], [-4.624, -3.278, -6.954], [-4.63, -7.661, -6.892], [-7.684, -7.661, -6.893], [-1.531, -3.278, -6.952], [-3.08, -8.7, -6.849], [-7.685, -6.526, -5.382], [-6.157, -1.106, -5.351], [-4.63, -6.526, -5.383], [-3.078, -1.109, -5.411], [-4.62, -2.192, -5.394], [-6.157, -5.432, -5.383], [-1.536, -2.192, -5.393], [-3.079, -5.442, -5.424], [-6.157, -4.354, -3.848], [-7.696, -7.619, -3.848], [-3.079, -4.354, -3.848], [-4.618, -7.619, -3.848], [-3.079, 0.0, -3.848], [-4.618, -3.265, -3.848], [0.0, 0.0, -3.848], [-1.539, -3.265, -3.848], [-4.618, -2.177, -2.309], [-6.157, -5.442, -2.309], [-1.539, -2.177, -2.309], [-3.079, -5.442, -2.309], [-4.618, -6.531, -2.309], [-3.079, -1.088, -2.309], [-7.696, -6.531, -2.309], [-6.157, -1.088, -2.309], [-3.079, 0.0, -0.77], [-4.618, -3.265, -0.77], [0.0, 0.0, -0.77], [-1.539, -3.265, -0.77], [-3.079, -4.354, -0.77], [-4.618, -7.619, -0.77], [-6.157, -4.354, -0.77], [-7.696, -7.619, -0.77], [-4.618, -6.531, 0.77], [-3.079, -1.088, 0.77], [-7.696, -6.531, 0.77], [-6.157, -1.088, 0.77], [-1.539, -2.177, 0.77], [-3.079, -5.442, 0.77], [-4.618, -2.177, 0.77], [-6.157, -5.442, 0.77], [-3.079, -4.354, 2.309], [-4.618, -7.619, 2.309], [-6.157, -4.354, 2.309], [-7.696, -7.619, 2.309], [0.0, 0.0, 2.309], [-1.539, -3.265, 2.309], [-3.079, 0.0, 2.309], [-4.618, -3.265, 2.309], [-1.539, -2.177, 3.848], [-3.079, -5.442, 3.848], [-4.618, -2.177, 3.848], [-6.157, -5.442, 3.848], [-7.696, -6.531, 3.848], [-6.157, -1.088, 3.848], [-4.618, -6.531, 3.848], [-3.079, -1.088, 3.848], [0.005, -0.014, 5.392], [-1.539, -3.267, 5.422], [-3.081, -0.014, 5.392], [-4.617, -3.259, 5.382], [-6.146, -4.351, 5.383], [-7.695, -7.634, 5.351], [-3.089, -4.352, 5.384], [-4.616, -7.639, 5.413], [-7.695, -6.527, 6.855], [-6.144, -1.104, 6.944], [-3.086, -1.103, 6.948], [-3.087, -5.485, 6.899], [-6.145, -5.485, 6.9], [-1.536, -2.164, 6.989], [-4.615, -2.207, 6.955], [-4.615, -6.587, 6.989], [-7.695, -7.548, 8.336], [-6.155, -4.339, 8.369], [-3.067, -4.349, 8.38], [-9.126, -8.674, 8.45], [-6.265, -8.671, 8.454], [-4.61, -3.34, 8.425], [-1.533, -3.298, 8.5], [-4.616, -7.702, 8.612], [-7.73, -6.435, 10.177], [-1.536, -0.697, 10.475], [-4.628, -6.585, 10.493], [-4.616, -0.792, 10.583], [-4.606, -3.698, 10.554], [-1.539, -3.473, 10.697], [-2.889, -7.88, 12.016], [-6.355, -7.876, 11.997], [-3.139, -2.163, 12.165], [-6.088, -2.164, 12.14], [-2.947, -5.202, 12.054], [-6.296, -5.208, 12.015], [-4.624, -6.583, 13.534], [-1.537, -0.732, 13.624], [-1.528, -3.667, 13.633], [-4.616, -0.712, 13.734], [-4.613, -3.661, 13.686], [-7.701, -6.58, 13.813], [-3.178, -8.005, 15.273], [-6.104, -5.135, 15.226], [-3.029, -2.22, 15.229], [-3.127, -5.133, 15.22], [-6.197, -2.219, 15.244], [-6.06, -7.999, 15.285], [-1.54, -0.786, 16.888], [-7.696, -6.562, 16.815], [-4.614, -3.676, 16.814], [-4.616, -6.573, 16.877], [-1.54, -3.677, 16.846], [-4.618, -0.765, 16.794], [-6.216, -8.031, 18.437], [-3.11, -5.138, 18.432], [-6.053, -2.208, 18.42], [-6.12, -5.137, 18.442], [-3.187, -2.209, 18.435], [-3.022, -8.03, 18.434]]}}], "notes_on_the_results": {"notes": ["the search could add or remove atoms at the chemical potentials given, as if from a reservoir, and the interface energy includes what that gained; had the two crystals been their only source, with pure elements left over, the same cells would give 1.93 J/m², or less if those elements reacted in turn"]}, "run_times": ["structure search with the learned potential PET-MAD, 2 runs (150 to 152 atoms): 1,149 to 1,166 s each on 16 vCPUs (AMD EPYC).", "r²SCAN relaxation in our DFT code, 2 runs (150 to 152 atoms): 82 to 400 s each on 16 vCPUs (AMD EPYC, Intel Xeon).", "r²SCAN single point in our DFT code (152 atoms): 856 s on 16 vCPUs (Intel Xeon).", "r²SCAN single point in our DFT code (150 atoms): 172 s on 16 vCPUs (AMD EPYC)."]}